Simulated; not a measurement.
{"what": "The passage of one Hf atom through monolayer 1H-MoTe₂ with two Te vacancies, one in each face and as close as they can be.", "series": ["Metals through monolayer 1H-MoTe₂ with two Te vacancies, one in each face and as close as they can be (the metal changes)", "Hf through openings in monolayer 1H-MoTe₂ (the opening changes)", "Hf through sheets with two chalcogen vacancies, one in each face and as close as they can be (the sheet changes)"], "method": "Plane-wave PAW DFT in our DFT code, with a smooth cutoff about 450 eV, Gaussian smearing of 0.01 eV, a dipole correction and a search for lower electronic states at each minimum and top. Structures, and every value that names no other method, are from r²SCAN+rVV10 on Γ alone, at its own lattice constant. The values of HSE06+rVV10, rev-vdW-DF2, RPBE are single points at those structures, and not their own minima or saddles. HSE06's rVV10 has our DFT code's own fitted damping. RPBE has no dispersion. Each value under energies includes the change that r²SCAN+rVV10 gave on a Γ-centred 3×3 k-mesh. The periodic cell is neutral, with one guest, and the sheet free-standing, with no substrate, metal film or field. Energies are static, with no zero-point or thermal terms, and with collinear spin and no spin–orbit coupling.", "search": "The learned potential PET-MAD-S 1.6 proposed the structures: it dropped the atom on up to ten spots of each face (or of one, where they're alike) and put it at 16 random places in the sheet, all within 2.6 Å of the defect's middle, and relaxed 14 ways through, of which 3 had their minima relaxed in DFT. The minima and tops given here were then relaxed in r²SCAN+rVV10, with every atom free and the cell fixed, the tops by a climbing elastic band. The atom was also dropped into the widest channel in r²SCAN+rVV10 itself. The path is the lowest over all those hops, which may be joined through copies by symmetry. Hops that looked far lower than the highest weren't climbed. No search was made for a path on which one of the sheet's atoms goes on in the guest's place, so a lower route may exist. The landings and the path were chosen on the coarser k-mesh. In choosing the deepest minimum, one more within 0.15 eV of the lowest was also compared on the finer one.", "lab_check": "The barriers are unchecked, as we found no measured one for a metal's passage through a known opening. Against related measurements, mostly on supported sheets or bulk crystals, r²SCAN+rVV10 missed two of our marks. Taking a top under the free atom's energy plus 0.3 eV as passable, it gave 4 of 5 reported outcomes (3 of them inferred with DFT's help), but not the only one that was blocked, Au at bilayer silica. For K on graphene it gave a binding 46% (0.46 eV) stronger, and a height just over 7% lower, than those on graphite, against marks of 25% and 7%. It met our marks on 6 bond lengths in graphene's holes (1.2% off on average; 4 are EXAFS fits of N-doped carbon powders) and on adatoms' sites and magnetism (5 of 6 right, but not Co's site).", "known_errors": "The search can miss a lower path or minimum. A second one, with other random starts and twice the effort, moved 5 of 58 random cases' barriers by over 0.1 eV: one down by 0.4 eV (53%), and four up by 8 to 14%. Another learned potential led DFT to a barrier over 0.1 eV lower in 2 of 27 (by 4 to 5%), and to such a deeper minimum in 1 of 28 (by 7% of its binding). Cells about twice as large moved 10 barriers by 0.05 eV on average (1.5% of their mean, but 45% of the smallest), and their binding energies by up to 7%, though the cases that depend most on the k-mesh weren't among them. In 4 cases VASP, on the same structures, differed by up to 0.02 eV in the barrier (at most 8%) and up to 0.13 eV in the binding energy (29% of that one).", "definitions": "A minimum counts if the guest has pulled none of the sheet's atoms from its place and lies within 3.4 Å of the defect's axis, or else only where no other was found. A landing is the lowest such one that an atom dropped from that side relaxed into, which can lie within the sheet, or at which the proposed paths stopped at over 2.3 Å from the middle on that side, if the way from there has the same top. A barrier is the path's top over that landing, so it leaves out the energy to get away again afterwards. The binding energy is the free atom's and the empty sheet's, less that of the deepest minimum that counts, which needn't lie on the path. A height is over the sheet's middle plane, as that lies about the atom. The solid metal is hcp Hf.", "doubts": ["Some of these results are doubtful; see the notes after them."], "empty_sheet": {"cell": "Mo21Te40", "unstrained_lattice_constant_A": 3.54, "faces_are_alike": true, "widest_straight_channel_radius_to_the_nuclei_A": 1.87, "cell_moment_muB": {"r²SCAN+rVV10": 0.0, "HSE06+rVV10": 0.0, "rev-vdW-DF2": 0.0, "RPBE": 0.0}, "highest_filled_and_lowest_empty_level_from_the_upper_vacuum_eV": {"r²SCAN+rVV10": [-5.1, -4.03], "HSE06+rVV10": [-5.35, -3.89]}, "about": "This is the lowest form that was found from starts near the plain cut. One whose atoms have hopped to other sites could be lower.", "largest_move_as_the_opening_relaxed_A": 0.45}, "free_atom_moment_muB": {"r²SCAN+rVV10": 2.0, "HSE06+rVV10": 2.0, "rev-vdW-DF2": 2.0, "RPBE": 2.0}, "outcome": "A trap lies on the path, out of which the atom has to climb about 1.2 eV in r²SCAN+rVV10, more than the barrier from above. In r²SCAN+rVV10 the opening holds the atom 4.4 eV more tightly than the perfect sheet does, so getting away costs more than passing. In its deepest minimum the guest has taken the site of one Mo, which it has pushed 2.2 Å away. That minimum still counts, as that atom keeps at least half of its bonds.", "energies": {"barrier_from_above_eV": {"r²SCAN+rVV10": 0.81, "HSE06+rVV10": 0.77, "rev-vdW-DF2": 0.86, "RPBE": 0.84}, "binding_energy_eV": {"r²SCAN+rVV10": 6.55, "HSE06+rVV10": 7.43, "rev-vdW-DF2": 6.02, "RPBE": 5.19}, "top_over_the_free_atom_eV": {"r²SCAN+rVV10": -5.44, "HSE06+rVV10": -5.84, "rev-vdW-DF2": -5.2, "RPBE": -4.41}, "top_over_the_deepest_minimum_eV": {"r²SCAN+rVV10": 1.11, "HSE06+rVV10": 1.6, "rev-vdW-DF2": 0.82, "RPBE": 0.78}, "deepest_minimum_over_the_solid_metal_eV": {"r²SCAN+rVV10": 0.14}, "top_over_the_solid_metal_eV": {"r²SCAN+rVV10": 1.25}, "deepest_minimum_over_an_adatom_on_the_perfect_sheet_eV": {"r²SCAN+rVV10": -4.41, "HSE06+rVV10": -5.22, "rev-vdW-DF2": -4.17, "RPBE": -3.89}, "top_over_an_adatom_on_the_perfect_sheet_eV": {"r²SCAN+rVV10": -3.29, "HSE06+rVV10": -3.62, "rev-vdW-DF2": -3.35, "RPBE": -3.12}}, "agreement": {"barrier_from_above": "The 4 functionals span 0.09 eV (11% of r²SCAN+rVV10's value), and agree on the sign.", "binding_energy": "The 4 functionals span 2.24 eV (34% of r²SCAN+rVV10's value), and agree on the sign.", "top_over_the_free_atom": "The 4 functionals span 1.43 eV (26% of r²SCAN+rVV10's value), and agree on the sign."}, "landing_from_above": {"height_A": 1.88, "nearest_neighbours_A": {"Mo": [2.62, 2.62, 2.62]}, "guest_hirshfeld_moment_muB": 0.0, "guest_bader_charge_e": 1.12, "largest_move_of_a_sheet_atom_A": 0.23, "cell_moment_muB": {"r²SCAN+rVV10": 0.0, "HSE06+rVV10": 0.0, "rev-vdW-DF2": 0.0, "RPBE": 0.0}, "highest_filled_and_lowest_empty_level_from_the_upper_vacuum_eV": {"r²SCAN+rVV10": [-4.69, -3.83], "HSE06+rVV10": [-4.98, -3.68]}}, "deepest_minimum": {"height_A": 0.0, "nearest_neighbours_A": {"Mo": [2.66, 2.78, 2.98, 3.17], "Te": [2.98, 2.98, 3.07, 3.07]}, "guest_hirshfeld_moment_muB": 0.18, "guest_bader_charge_e": 1.35, "sheet_bonds_opened": ["Mo–Mo from 2.76 to 5.44 Å", "Mo–Mo from 2.76 to 5.27 Å"], "sheet_bonds_made": ["Mo–Mo from 3.86 to 2.57 Å", "Mo–Mo from 3.86 to 2.60 Å", "Mo–Te from 4.87 to 2.84 Å", "Mo–Te from 4.87 to 2.84 Å"], "largest_move_of_a_sheet_atom_A": 2.19, "cell_moment_muB": {"r²SCAN+rVV10": 2.0, "HSE06+rVV10": 2.0, "rev-vdW-DF2": 2.0, "RPBE": 2.0}, "highest_filled_and_lowest_empty_level_from_the_upper_vacuum_eV": {"r²SCAN+rVV10": [-4.82, -4.37], "HSE06+rVV10": [-5.13, -4.35]}}, "top_of_the_path": {"height_A": 1.37, "nearest_neighbours_A": {"Mo": [2.67, 2.79, 2.83], "Te": [2.95, 2.95]}, "guest_hirshfeld_moment_muB": 0.11, "guest_bader_charge_e": 1.24, "sheet_bonds_opened": ["Mo–Mo from 2.76 to 4.51 Å", "Mo–Mo from 2.76 to 4.48 Å"], "sheet_bonds_made": ["Mo–Mo from 3.86 to 2.79 Å", "Mo–Mo from 3.86 to 2.84 Å"], "largest_move_of_a_sheet_atom_A": 1.51, "cell_moment_muB": {"r²SCAN+rVV10": 0.0, "HSE06+rVV10": 0.0, "rev-vdW-DF2": 0.0, "RPBE": 0.0}, "highest_filled_and_lowest_empty_level_from_the_upper_vacuum_eV": {"r²SCAN+rVV10": [-4.7, -4.44], "HSE06+rVV10": [-5.04, -4.38]}, "energy_of_bending_the_sheet_alone_eV": 2.53}, "path": {"about": "From above to below, in r²SCAN+rVV10, without the finer mesh. Energies count from the landing from above, and the images' include the smearing's entropy.", "steps": [{"minimum_eV": 0.0, "height_A": 1.88, "nearest_neighbours_A": {"Mo": [2.62, 2.62, 2.62]}}, {"hop": "climbed", "top_eV": 0.72, "images_height_A": [1.88, 1.72, 1.37, 0.8, 0.05, 0.0, 0.0], "images_eV": [0.0, 0.29, 0.72, 0.3, -0.27, -0.07, -0.44], "images_cell_moment_muB": [0.0, 0.0, 0.0, 0.0, 0.0, 0.0, 2.0], "its_dips_relaxed": [{"minimum_eV": -0.35, "height_A": -0.0, "nearest_neighbours_A": {"Mo": [2.65, 2.79, 3.02, 3.18], "Te": [2.95, 2.95, 3.09, 3.09]}}]}, {"minimum_eV": -0.44, "height_A": 0.0, "nearest_neighbours_A": {"Mo": [2.66, 2.78, 2.98, 3.17], "Te": [2.98, 2.98, 3.07, 3.07]}}, {"hop": "a copy of another by symmetry", "top_eV": 0.72, "images_height_A": [-0.0, -0.0, -0.05, -0.8, -1.37, -1.72, -1.88], "images_eV": [-0.44, -0.07, -0.27, 0.3, 0.72, 0.29, 0.0], "images_cell_moment_muB": [2.0, 0.0, 0.0, 0.0, 0.0, 0.0, 0.0], "its_dips_relaxed": [{"minimum_eV": -0.35, "height_A": 0.0, "nearest_neighbours_A": {"Mo": [2.65, 2.79, 3.02, 3.18], "Te": [2.95, 2.95, 3.09, 3.09]}}]}, {"minimum_eV": 0.0, "height_A": -1.88, "nearest_neighbours_A": {"Mo": [2.62, 2.62, 2.62]}}], "crosses_this_far_from_the_axis_A": 1.4, "higher_paths_tops_eV": [0.91, 0.94]}, "structures": {"about": "Cartesian positions in Å, from r²SCAN+rVV10, of the guest and of 24 of the sheet's atoms about its way.", "cell": [[15.928, 3.065, 0.0], [-10.619, 12.261, 0.0], [0.0, 0.0, 18.0]], "empty": ["Mo -1.38 0.81 0.00", "Mo -3.51 4.02 0.00", "Te -1.70 2.90 1.77", "Te -1.70 2.90 -1.77", "Mo 3.48 -2.01 0.00", "Mo 1.39 0.79 0.00", "Te 3.36 0.02 1.77", "Te 3.36 0.02 -1.77", "Mo 0.00 4.02 0.00", "Te 1.70 2.88 1.77", "Te 1.70 2.88 -1.77", "Mo 5.24 1.03 0.00", "Mo 3.51 4.01 0.00", "Te 5.31 3.05 1.79", "Te 5.31 3.05 -1.79", "Mo -3.48 -2.01 0.00", "Te -1.66 -2.92 1.77", "Te -1.66 -2.92 -1.77", "Te -3.35 0.03 1.77", "Te -3.35 0.03 -1.77", "Mo 1.72 -5.05 0.00", "Mo -0.01 -1.60 0.00", "Te 1.65 -2.91 1.77", "Te 1.65 -2.91 -1.77"], "landing_from_above": ["Hf 0.00 0.00 1.86", "Mo -1.57 0.92 -0.03", "Mo -3.50 4.04 0.00", "Te -1.70 2.94 1.79", "Te -1.71 3.00 -1.83", "Mo 3.49 -2.02 0.00", "Mo 1.58 0.90 -0.03", "Te 3.40 0.00 1.79", "Te 3.45 -0.02 -1.83", "Mo 0.00 4.03 0.00", "Te 1.71 2.93 1.79", "Te 1.72 2.99 -1.82", "Mo 5.25 1.01 0.00", "Mo 3.50 4.04 0.00", "Te 5.30 3.05 1.79", "Te 5.30 3.05 -1.78", "Mo -3.49 -2.01 0.00", "Te -1.70 -2.95 1.79", "Te -1.74 -2.98 -1.83", "Te -3.39 0.01 1.79", "Te -3.45 -0.01 -1.82", "Mo 1.74 -5.05 0.00", "Mo -0.01 -1.82 -0.03", "Te 1.69 -2.95 1.79", "Te 1.73 -2.98 -1.82"], "deepest_minimum": ["Hf 0.55 1.28 0.00", "Mo -1.98 0.44 0.00", "Mo -3.43 3.88 0.00", "Te -1.59 2.66 1.72", "Te -1.58 2.66 -1.72", "Mo 3.68 -2.17 0.00", "Mo 3.26 1.91 0.00", "Te 3.53 -0.10 1.79", "Te 3.53 -0.10 -1.79", "Mo 0.02 4.21 0.00", "Te 1.79 3.25 1.86", "Te 1.79 3.25 -1.86", "Mo 5.54 0.72 0.00", "Mo 3.50 4.50 0.00", "Te 5.24 3.02 1.71", "Te 5.24 3.02 -1.71", "Mo -3.69 -2.11 0.00", "Te -1.90 -3.00 1.87", "Te -1.90 -3.00 -1.87", "Te -3.69 -0.14 1.92", "Te -3.68 -0.14 -1.92", "Mo 1.71 -4.95 0.00", "Mo -0.58 -1.69 0.00", "Te 1.53 -2.73 1.67", "Te 1.53 -2.73 -1.67"], "top_of_the_path": ["Hf 0.80 0.45 1.36", "Mo -1.71 0.57 0.04", "Mo -3.45 3.95 0.03", "Te -1.61 2.73 1.80", "Te -1.66 2.75 -1.71", "Mo 3.48 -1.93 0.02", "Mo 2.69 1.54 -0.18", "Te 3.64 -0.04 1.95", "Te 3.65 -0.11 -2.01", "Mo 0.09 3.94 0.00", "Te 1.82 3.16 1.94", "Te 1.76 3.19 -2.03", "Mo 5.37 0.81 -0.03", "Mo 3.40 4.29 -0.05", "Te 5.24 3.04 1.62", "Te 5.26 3.04 -1.70", "Mo -3.61 -2.08 0.00", "Te -1.85 -3.01 1.84", "Te -1.83 -2.97 -1.84", "Te -3.58 -0.08 1.83", "Te -3.54 -0.07 -1.83", "Mo 1.71 -4.95 0.03", "Mo -0.38 -1.71 0.04", "Te 1.56 -2.76 1.79", "Te 1.55 -2.79 -1.70"]}, "notes_on_the_results": {"doubts": ["The program couldn't confirm that the top is a first-order saddle."]}, "run_times": ["relaxation with r²SCAN+rVV10 in our DFT code (3 atoms): 9 s on 8 vCPUs (AMD EPYC).", "starting structures, relaxed by the learned potential PET-MAD-S 1.6 (61 atoms): 36 s on 4 vCPUs (AMD EPYC).", "r²SCAN+rVV10 relaxations in our DFT code, with searches for lower electronic states, 27 runs (61 to 62 atoms): 117 to 4,010 s each on 16 vCPUs (AMD EPYC, AMD EPYC 9755, Intel Xeon, Intel Xeon 6975P-C).", "a search for resting places and paths, by the learned potential PET-MAD-S 1.6 (62 atoms): 1,960 s on 8 vCPUs (AMD EPYC).", "r²SCAN+rVV10 climbing elastic band in our DFT code, with a search for lower electronic states at its top, 11 runs (62 atoms): 469 to 5,129 s each on 16 vCPUs (AMD EPYC, AMD EPYC 9755, Intel Xeon).", "single points in our DFT code, with searches for lower electronic states, by r²SCAN+rVV10, rev-vdW-DF2, RPBE, 6 runs (1 to 62 atoms): 75 to 1,873 s each on 16 vCPUs (AMD EPYC, AMD EPYC 9755).", "HSE06+rVV10 single point in our DFT code, started from r²SCAN+rVV10's, with searches for lower electronic states, 3 runs (62 atoms): 59 to 120 s each on one H100.", "single points in our DFT code, with searches for lower electronic states, by r²SCAN+rVV10 (61 atoms): 1,550 s on 16 vCPUs (Intel Xeon Platinum 8488C).", "HSE06+rVV10 single point in our DFT code, started from r²SCAN+rVV10's, with searches for lower electronic states, 2 runs (1 to 61 atoms): 18 to 58 s each on one H200.", "r²SCAN+rVV10 relaxation of the solid metal in our DFT code (2 atoms): 29 s on 8 vCPUs (AMD EPYC)."]}